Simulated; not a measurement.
{"formula": "YSeF", "space_group": "P2_1/m", "property": "point defect", "of": {"defect": "interstitial Y"}, "method": {"name": "HSE06 supercell at one k-point, with the atoms held where r²SCAN left them after a search in PBEsol, and corrected for its size", "program": "VASP 6.6.1, with our DFT code for the band gap and the permittivities, and pydefect 0.10.1 for the correction"}, "notes": ["Charges from +3 to −3 were calculated, in a supercell of 72 atoms whose images lie 10.0 Å apart. There, at one mean-value k-point, away from Γ, VASP relaxed 19 defect structures with PBEsol, and then, with r²SCAN, the best at each charge that the defect held. A relaxation stops, often at its first step in the second functional, once it is predicted to gain under 4 meV more in the first or 8 meV in the second, and that gain is counted. One that runs out of steps may have up to 50 meV left. The size correction (after Kumagai and Oba) uses a static permittivity of 12.8 to 13.7 by axis.", "Each charge's spin was chosen at a k-point that splits degenerate levels, and in PBEsol unless another came close there, so a higher one may be the true one. Only its likeliest places were calculated, so a lower one may have been missed. Only the nearest neighbours are listed, so longer bonds may be left out.", "The remaining notes are on the crystal's structure and ground state.", "The gap in r²SCAN is typically 20 to 30% too narrow, by our tests."], "caution": "Some of these results are doubtful; see the notes after them.", "structure": {"cell": {"a": 9.982, "b": 4.086, "c": 13.033, "beta": 104.73}, "sites": [["Y", "2e", 0.0389, 0.25, 0.3799], ["Y", "2e", 0.377, 0.25, 0.8864], ["Y", "2e", 0.5443, 0.25, 0.3726], ["Y", "2e", 0.8831, 0.25, 0.8609], ["Se", "2e", 0.1602, 0.25, 0.9885], ["Se", "2e", 0.3289, 0.25, 0.4819], ["Se", "2e", 0.5868, 0.25, 0.7708], ["Se", "2e", 0.7579, 0.25, 0.2642], ["F", "2e", 0.0859, 0.25, 0.2062], ["F", "2e", 0.5503, 0.25, 0.0444], ["F", "2e", 0.9128, 0.25, 0.6935], ["F", "2e", 1.0189, 0.25, 0.5501]], "relaxed_in": "r²SCAN", "starting_structure": "a calculated one from the Materials Project"}, "values": {"host_band_gap_eV": 3.05, "stable_charges": [3, 2, 1, 0], "transition_levels": [{"charges": "+3/+2", "above_valence_band_eV": 1.48, "below_conduction_band_eV": 1.57}, {"charges": "+2/+1", "above_valence_band_eV": 2.22, "below_conduction_band_eV": 0.84}, {"charges": "+1/0", "above_valence_band_eV": 2.7, "below_conduction_band_eV": 0.35}]}, "ground_state": {"method": "r²SCAN", "program": "our DFT code", "energy_above_hull_meV_per_atom": 12, "magnetic_order": "none"}, "notes_on_the_results": {"notes": ["VASP then ran HSE06 on seven of the defect's structures and on the perfect cell, with the atoms held. Those are the states that were stable in r²SCAN or might become so, and the hybrid hasn't tested any other charge. The valence-band top is the perfect cell's highest level, moved by r²SCAN's step from its k-point to the true top, and the gap of 3.1 eV is HSE06's by our DFT code.", "As the Fermi level rises through the gap, the defect's charge goes from +3 to +2, then +1, then 0. (+3/+2) lies 1.48 eV above the valence-band top and 1.57 eV below the conduction-band bottom. (+2/+1) lies 2.22 eV above the valence-band top and 0.84 eV below the conduction-band bottom. (+1/0) lies 2.70 eV above the valence-band top and 0.35 eV below the conduction-band bottom. No negative state was found to be stable in the gap (though the crossing (0/−1) lies only 0.11 eV inside the conduction band).", "Counting from the valence-band top, the study from r²SCAN's energies, in the same gap, has (+3/+2) at 1.30 eV; (+2/+1) at 2.08 eV; (+1/0) at 2.59 eV; (0/−1) at 3.01 eV; (−1/−2) at 3.05 eV.", "At a charge of +3, it has 2 F at 2.20 to 2.28 Å and 3 Se at 2.61 Å, and one F atom has moved 0.8 Å towards it. At a charge of +2, with one unpaired electron and 52% of the atoms' spin on one Y, it has 4 F at 2.30 to 2.52 Å and 3 Se at 2.72 Å, and 3 F atoms have moved 0.9 Å off their sites. At a charge of +1, with two unpaired electrons and 45% of the atoms' spin on one Y, it has 4 F at 2.32 to 2.58 Å and 3 Se at 2.73 Å, and 4 F atoms have moved 0.6 to 0.8 Å off their sites. At a charge of 0, with three unpaired electrons and 40% of the atoms' spin on one Y, it has 4 F at 2.36 to 2.63 Å and 3 Se at 2.76 Å, and 4 F atoms have moved 0.7 to 0.8 Å off their sites.", "In r²SCAN another spin lay about as low at a charge of 0 and −1. The hybrid wasn't run with that spin, so such a charge may be more stable than it seems here.", "HSE06 often makes so wide a gap too narrow, by a few tenths of an eV or, in the widest, by over 2 eV, so levels may lie further from one edge or both than is given, and one just inside the true gap may be missed."], "on_the_method": {"known_error": "This sort of defect wasn't checked systematically, but donors' levels deeper than 0.1 eV were 0.3 eV from measured ones on average, and anion vacancies' 0.5 eV."}}, "run_times": {"this_property": ["Our DFT code, r²SCAN single point (24 atoms, 18 k-points): 19 s on 4 vCPUs (AMD EPYC).", "Our DFT code, HSE06 single point with band energies (24 atoms, 18 k-points, bands at 2 k-points): 4.5 min on 16 vCPUs (AMD EPYC).", "Our DFT code, r²SCAN single point with band energies (24 atoms, 36 k-points, bands at 4 k-points): 11 s on 16 vCPUs (AMD EPYC).", "Our DFT code, r²SCAN DFPT Γ-point phonons, permittivity and Born charges with their ground state (24 atoms, 36 k-points, further k-points of its own for the field's response): 3.0 min on 16 vCPUs (AMD EPYC).", "pydefect, finite-size charge corrections, 30 runs: 2 to 3 s each on 4 vCPUs, summing to 66 s.", "Its runs, timed or not, include those on the perfect crystal, and the semilocal search for the defect's structures."]}}